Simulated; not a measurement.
{"formula": "Cs2CuRuCl6", "space_group": "P-3m1", "property": "electric field gradients and quadrupole couplings", "method": {"name": "r²SCAN+rVV10", "program": "dft", "known_error": "In our tests on 74 crystals, none a known magnet or with a U, 83 quadrupole couplings lay typically 10% from the measured ones, but small ones can be far off, and in four salts with nearly degenerate d orbitals Fe's Mössbauer splittings were mostly 1.6 to 3 times too large."}, "notes": ["The gradients are for atoms at rest. Vzz is the tensor's principal value of largest size. A coupling is the size of eQVzz/h, for the isotope's tabulated quadrupole moment Q (Stone, IAEA, INDC(NDS)-0833, 2021).", "The gradients are those of the magnetic state, whose order, uneven filling of the orbitals or slight distortion can give a site a gradient or an asymmetry that the structure's symmetry forbids. Where it makes a site's atoms differ, the largest is given. An NQR line leaves out the hyperfine field of that order, which would split it.", "The remaining notes are on the crystal's structure and ground state.", "r²SCAN binds monovalent Cu in halides too weakly against divalent Cu and the metal, by 0.3 to 0.5 eV for each Cu atom in our tests against measurement. So it makes the real CuCl, CuBr and CuI unstable, and halides with less Cu too stable.", "Without a U, r²SCAN+rVV10 can turn an insulating oxide or halide with moments into a metal.", "r²SCAN+rVV10 can give a metal moments that are too large, or that the real one lacks, and can choose the wrong order."], "caution": "Some of these results are doubtful; see the notes after them.", "values": {"sites": {"Cs": {"Vzz_1e21_V_per_m2": 3.31, "asymmetry": 0.0, "isotope": "133Cs", "quadrupole_coupling_size_MHz": 0.274, "highest_NQR_line_MHz": 0.059}, "Cu": {"Vzz_1e21_V_per_m2": 7.37, "asymmetry": 0.0, "Vzz_axis": "along c", "isotope": "63Cu", "quadrupole_coupling_size_MHz": 39.2, "highest_NQR_line_MHz": 19.6}, "Ru": {"Vzz_1e21_V_per_m2": 15.2, "asymmetry": 0.0, "isotope": "101Ru", "quadrupole_coupling_size_MHz": 169, "highest_NQR_line_MHz": 50.6}, "Cl": {"Vzz_1e21_V_per_m2": 13.5, "asymmetry": 0.63, "isotope": "35Cl", "quadrupole_coupling_size_MHz": 26.6, "highest_NQR_line_MHz": 14.1}}}, "structure": {"cell": {"a": 7.141, "c": 5.816}, "sites": [["Cs", "2d", "1/3", "2/3", 0.241], ["Cu", "1a", 0, 0, 0], ["Ru", "1b", 0, 0, 0.5], ["Cl", "6i", 0.1589, 0.8411, 0.7343]], "relaxed_in": "r²SCAN+rVV10", "starting_structure": "a calculated one, made by putting other elements into a structure from the Materials Project or the Crystallography Open Database and relaxing it with the learned potential PET-OMat"}, "ground_state": {"method": "r²SCAN+rVV10", "program": "dft", "energy_above_hull_meV_per_atom": 8, "magnetic_order": "ferromagnetic", "kind_of_order_is_decided_in_this_method": false}, "notes_on_the_results": {"notes": ["By Löwdin's projections, Cu's d orbitals hold 9.76 electrons, and dxy + dx²−y² − (dxz + dyz)/2 − dz² is +0.17, with z along the axis of Vzz. These counts move charge from anions to cations, so they compare only between sites with like neighbours, and to about 0.03 electron. A positive imbalance makes Vzz more positive, but uneven p orbitals, which aren't counted, often outweigh it.", "At Cs, Ru and Cl, a coarser mesh of k-points may change the gradient by up to a quarter, or by 0.04 × 10²¹ V/m² where it is small.", "The remaining notes are on the crystal's structure and ground state.", "The magnetic order is undecided, since the lowest states are too close to rank with confidence.", "The Ru ions lie on a symmetry axis and, by a rough count from the net moment, may have their d level partly filled. Uniform strains that split it led to no clearly lower state, but no run started from a Jahn–Teller distortion that alternates from ion to ion. So r²SCAN+rVV10 could have missed a gap that needs such a distortion, or an order of the orbitals or charges.", "The ground state leaves out spin–orbit coupling, which is strong on Ru, and can change or remove the moments, and with them the order and any gap."]}, "run_times": {"this_property": ["r²SCAN+rVV10 single point with electric field gradients, 2 runs (10 atoms, spin-polarised): 64 s (900 k-points) and 2.1 min (1,944 k-points) on 16 vCPUs (Intel Xeon).", "r²SCAN+rVV10 single point (10 atoms, 432 k-points, spin-polarised): 42 s on 16 vCPUs (Intel Xeon).", "Together these used 62 vCPU-minutes."]}}